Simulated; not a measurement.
{"formula": "CaCoGe2", "space_group": "Cmcm", "property": "Bader charges", "method": {"name": "r²SCAN, with Bader's analysis of the density", "program": "our DFT code", "known_error": "In our tests on over 100 crystals, our DFT code's and VASP's mean charges of an element differed by 0.01 e in the median, and by about 0.3 e at most, in perchlorates, where our DFT code's match a calculation with all the electrons."}, "notes": ["Sites are numbered by element in the order of the structure's list, and are given only where an element's atoms differ by 0.05 e or more.", "A Bader charge is not an oxidation state: in a salt it's usually smaller, and in an alloy it also counts how the atoms share the space.", "Our own script averages the atoms' charges, and gives any maximum of the density on a bond between two like atoms of a non-metal or metalloid to those atoms.", "Electrons between the atoms, as in an electride, count as an atom's unless the density has a maximum there.", "The remaining notes are on the crystal's structure and ground state.", "r²SCAN puts the magnetic metals Cr, Fe and Co too low in energy beside many of their compounds, so one that has been made can seem unstable, most of all where that element is among its competing phases."], "structure": {"cell": {"a": 4.274, "b": 16.619, "c": 4.084}, "sites": [["Ca", "4c", 0, 0.1077, 0.25], ["Co", "4c", 0, 0.3178, 0.25], ["Ge", "4c", 0, 0.4544, 0.25], ["Ge", "4c", 0, 0.7508, 0.25]], "relaxed_in": "r²SCAN", "starting_structure": "a calculated one from the Alexandria database"}, "values": {"mean_charges_e": {"Ca": 1.4, "Co": -0.45, "Ge": -0.47}, "charges_of_unlike_sites_e": {"Ge1": -0.71, "Ge2": -0.23}, "mean_basin_volumes_Å3": {"Ca": 13.5, "Co": 15.2, "Ge": 21.9}}, "ground_state": {"method": "r²SCAN", "program": "our DFT code", "energy_above_hull_meV_per_atom": 44, "magnetic_order": "none"}, "run_times": {"this_property": ["Our DFT code, r²SCAN single point with Bader charges (8 atoms, 576 k-points): 57 s on 4 vCPUs (Intel Xeon)."]}}